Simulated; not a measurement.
{"formula": "ZnCoPu2O8", "space_group": "Cmmm", "property": "band gap", "method": {"name": "HSE06, without phonons or spin–orbit coupling", "program": "dft", "known_error": "We have no test on such magnets, and in our tests on four magnetic dioxides of actinides HSE06 missed the measured gap by 0.3 eV on average."}, "notes": ["Whether the gap is direct is judged in the zone of the magnetic cell, which is twice as large as the crystal's primitive cell and folds its bands.", "Spin–orbit coupling, which is left out, splits a partly filled f shell, and may change this gap markedly.", "The remaining notes are on the crystal's structure and ground state.", "A partly filled 5f shell has several states in r²SCAN, and a calculation can end in one that is up to 0.1 eV per atom above the lowest, with another gap and another ranking of the magnetic orders.", "r²SCAN puts the filled 5f levels of plutonium too high and the empty ones too low, so the real gap may be much wider than r²SCAN's, as it was by 1.5 to 2 eV in our tests of three dioxides.", "r²SCAN+U can choose the wrong magnetic order, or give one to a crystal that really has none."], "caution": "The crystal's structure or ground state is in some doubt; see the notes after the results.", "values": {"band_gap_eV": 1.89, "gap_type": "indirect", "least_direct_gap_eV": 1.99, "band_gap_with_spin_orbit_eV": null, "sizes_of_the_largest_moments_within_atomic_spheres_μB": {"Co": 2.55, "Pu": 2.0, "O": 0.12}}, "structure": {"cell": {"a": 6.491, "b": 6.482, "c": 6.958}, "sites": [["Zn", "2a", 0, 0, 0], ["Co", "2d", 0, 0, 0.5], ["Pu", "4l", 0, 0.5, 0.2505], ["O", "4i", 0, 0.2996, 0], ["O", "4j", 0, 0.3, 0.5], ["O", "8o", 0.2075, 0, 0.2528]], "relaxed_in": "r²SCAN+U (U = 2.3 eV on Co)", "starting_structure": "a calculated one from the Alexandria database"}, "ground_state": {"method": "r²SCAN+U", "program": "dft", "energy_above_hull_meV_per_atom": 70, "band_gap_eV": 0.61, "band_gap_with_spin_orbit_eV": 0.56, "magnetic_order": "antiferromagnetic"}, "notes_on_the_results": {"notes": ["HSE06 with spin–orbit coupling isn't set up here for magnets. The change that the coupling makes in r²SCAN+U would leave a gap of 1.83 eV, but what it does to this partly filled shell there needn't hold in HSE06.", "The remaining notes are on the crystal's structure and ground state.", "The ground state's moments on plutonium are the spins alone, without the orbital moments that spin–orbit coupling brings. The real moments on plutonium, and their order, may be quite different, or they may vanish.", "In its magnetic order, a distortion strains the crystal by up to 0.8% and shifts atoms by up to 0.05 Å, which is averaged out in the structure that is given."]}, "run_times": {"this_property": ["HSE06 single point with band energies, 2 runs (24 atoms, 36 k-points, bands at 7 k-points, spin-polarised): 18 to 25 min each on 16 vCPUs.", "PBEsol+U single point, 2 runs (24 atoms, 12 k-points, spin-polarised): 28 to 42 s each on 4 vCPUs (Intel Xeon).", "PBEsol+U search for the lowest filling of the orbitals (24 atoms, 12 k-points, spin-polarised, light settings): 7.1 min on 4 vCPUs (Intel Xeon).", "Together these used 12 vCPU-hours."]}}